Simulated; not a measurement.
{"material": "V₃Sb on Ga₂AsSb(001)", "family": "metallic compounds on III–V and II–VI semiconductors", "design": {"semiconductor": "Ga2AsSb", "face": "(001)", "contact": "V3Sb"}, "name": "V₃Sb on Ga₂AsSb(001)", "semiconductor": "Ga2AsSb", "semiconductor_face": "(001)", "contact": "V3Sb", "contact_structure": "relaxed from COD 1538993", "contact_space_group": "Pm-3n", "spin": "none, so any magnetic order is left out", "terminating_element": null, "segregated_element": null, "method": "Periodic cells of alternating semiconductor and contact, each with two interfaces and its own orientation of the contact, which takes the strain. The learned potential PET-MAD chose each cell's endings and arrangement. Our DFT code then relaxed all but the semiconductor's middle in r²SCAN (PAW, 480 eV). A barrier joins r²SCAN's Fermi level to the bulk's HSE06 band edges through the electrostatic potential in that middle, with spin–orbit coupling in the valence edge. It and the interface energy are means of the cell's two interfaces. The interface energy is against the bulk semiconductor and the strained contact, whose strain energy is the learned potential's, at the chemical potentials given, which are in the middle of any range that is left free, and against the pure element for any added atoms. That with no reservoir has each cell at the potentials that favour it least, of those that the two crystals allow with the difference between the two mixed elements held as given. A relaxation has settled once its forces are under 0.12 eV/Å and the next step promises under 0.03 eV, or once they are under 0.35 eV/Å and two steps have gained under 0.03 eV.", "check_against_measurements": {"summary": "This method failed its comparison with measurements on such contacts. Against 47 published barriers of cleanly laid contacts on III–V crystals, nearly all pure metals and two on an antimony-covered face, it was 0.30 eV off (root mean square), and 0.19 eV too low on average. The difference between two contacts on one crystal was 0.22 eV off, which is worse than the 0.17 eV of predicting none, though the difference between two semiconductors under one metal did beat that. These compounds, the ordered alloys and interface energies are unchecked. So these values are this method's, and aren't known to be a real contact's.", "properties": {}}, "notes": ["with one cell, the barrier is that of the arrangement found, and another search could give a different one", "arsenic's chemical potential is against its layers as r²SCAN relaxed them, which lie much further apart than in grey arsenic", "every interface is clean and at 0 K; the search lets the outer 3 to 4 Å of each crystal mix, which for a reactive metal can take up most or all of the contact, as that may be only 11 Å thick", "the search is short and can miss the lowest arrangement, and the barriers have no image lowering or band bending", "the k-mesh is shifted to leave out the zone's centre, so states at a band's very edge aren't sampled; a negative barrier means that the Fermi level lies in the band, and its size is rough", "VASP supplied the band edges' small steps from the k-mesh to the true extrema, and the spin–orbit shift", "the two mixed elements' chemical potentials differ as the energies of formation of GaAs and GaSb do, or as nearly as the contact allows", "Ga₂AsSb is an ordered crystal, which stands for the alloy with equal parts", "a parent compound's calculated gap is 0.2 to 0.4 eV too narrow, so this crystal's is probably narrower than the real alloy's"], "caution": "Some of these results are doubtful; see the notes after them.", "electron_barrier_eV": 0.19, "hole_barrier_eV": 0.22, "hse06_band_gap_eV": 0.41, "interface_energy_J_per_m2": 0.84, "interface_energy_with_no_reservoir_J_per_m2": 0.86, "values_are": "means over the cells", "cells_without_a_result": 0, "barrier_standard_error_eV": 0.14, "barrier_standard_error_is": "from the 0.14 eV by which such a contact's cells usually scatter", "chemical_potentials_against_the_elements_eV": {"Ga": -0.2, "As": -0.63, "Sb": -0.2, "V": -0.3}, "cells": [{"contact_face": "(110)", "contact_strains_percent": [4.3, -1.7], "area_angstrom2": 104.6, "formula": "As30Ga49Sb42V73", "electron_barrier_eV": 0.19, "hole_barrier_eV": 0.22, "interface_energy_J_per_m2": 0.84, "rough_electron_barriers_at_the_semiconductors_upper_and_lower_faces_from_the_field_in_its_middle_eV": [0.27, 0.11], "k_mesh": [4, 2, 1], "largest_force_eV_per_angstrom": 0.101, "relaxation_settled": true, "thickest_mixed_layer_angstrom": 0.5, "contact_atoms": 91, "contact_atoms_over_3.6_angstrom_from_the_semiconductors": 55, "structure_from_the_learned_potential": {"lattice_angstrom": [[8.351, 0.0, 0.0], [0.0, 12.527, 0.0], [-3.227, 2.257, 37.691]], "species": ["Sb", "Sb", "Sb", "Sb", "Sb", "Sb", "V", "V", "V", "V", "V", "V", "V", "V", "V", "V", "V", "V", "V", "V", "V", "V", "V", "V", "As", "As", "As", "As", "As", "As", "Ga", "Ga", "Ga", "Ga", "Ga", "Ga", "Sb", "Sb", "Sb", "Sb", "Sb", "Sb", "Ga", "Ga", "Ga", "Ga", "Ga", "Ga", "As", "As", "As", "As", "As", "As", "Ga", "Ga", "Ga", "Ga", "Ga", "Ga", "Sb", "Sb", "Sb", "Sb", "Sb", "Sb", "Ga", "Ga", "Ga", "Ga", "Ga", "Ga", "As", "As", "As", "As", "As", "As", "Ga", "Ga", "Ga", "Ga", "Ga", "Ga", "Sb", "Sb", "Sb", "Sb", "Sb", "Sb", "Ga", "Ga", "Ga", "Ga", "Ga", "Ga", "As", "As", "As", "As", "As", "As", "Ga", "Ga", "Ga", "Ga", "Ga", "Ga", "Sb", "Sb", "Sb", "Sb", "Sb", "Sb", "Ga", "Ga", "Ga", "Ga", "Ga", "Ga", "Ga", "As", "V", "As", "As", "As", "As", "As", "V", "V", "V", "V", "V", "V", "V", "V", "V", "V", "V", "V", "V", "V", "V", "V", "V", "V", "Sb", "Sb", "Sb", "Sb", "Sb", "Sb", "V", "V", "V", "V", "V", "V", "V", "V", "V", "V", "V", "V", "V", "V", "V", "V", "V", "V", "Sb", "Sb", "Sb", "Sb", "Sb", "Sb", "V", "V", "V", "V", "V", "V", "V", "V", "V", "V", "V", "V", "V", "V", "V", "V", "V", "V"], "cartesian_positions_angstrom": [[6.258, 6.246, -16.776], [2.099, 6.255, -16.774], [0.679, 2.053, -16.72], [7.689, 10.462, -16.71], [3.474, 10.432, -16.682], [4.899, 2.082, -16.69], [0.04, 4.68, -15.954], [8.319, 7.826, -15.948], [2.724, 3.633, -15.898], [5.643, 8.873, -15.889], [5.503, 11.98, -15.784], [2.866, 0.538, -15.783], [8.364, 12.522, -15.009], [2.792, 8.315, -15.028], [4.18, 6.253, -15.037], [5.575, 4.192, -15.03], [6.954, 2.11, -14.854], [1.414, 10.402, -14.848], [6.883, 6.707, -14.175], [1.481, 5.802, -14.176], [1.352, 2.631, -14.147], [7.018, 9.882, -14.141], [4.234, 1.608, -14.052], [4.142, 10.917, -14.049], [3.436, 4.198, -13.617], [4.928, 8.308, -13.614], [0.61, 8.2, -13.594], [7.758, 4.307, -13.6], [6.303, 12.398, -13.485], [2.07, 0.118, -13.484], [6.412, 2.257, -12.226], [1.955, 10.266, -12.224], [6.314, 6.332, -11.792], [2.163, 2.236, -11.782], [6.204, 10.303, -11.782], [1.998, 6.202, -11.786], [4.356, 2.113, -10.365], [4.011, 10.425, -10.365], [8.328, 2.086, -10.3], [0.038, 10.451, -10.298], [4.162, 6.269, -10.26], [8.335, 6.27, -10.066], [4.181, 12.532, -8.755], [0.005, 12.533, -8.683], [4.16, 8.362, -8.677], [4.193, 4.176, -8.678], [8.339, 4.13, -8.62], [0.013, 8.407, -8.618], [6.253, -0.012, -7.321], [6.253, 4.157, -7.261], [6.25, 8.391, -7.289], [2.108, 12.55, -7.321], [2.103, 4.146, -7.29], [2.1, 8.378, -7.26], [6.256, 10.454, -5.904], [6.256, 2.07, -5.907], [6.26, 6.279, -5.914], [2.096, 10.468, -5.907], [2.095, 2.085, -5.904], [2.091, 6.258, -5.914], [0.0, 10.439, -4.326], [8.351, 2.088, -4.326], [0.0, 6.264, -4.326], [4.176, 10.439, -4.326], [4.176, 2.088, -4.326], [4.176, 6.264, -4.326], [0.0, 0.0, -2.748], [8.351, 4.176, -2.748], [8.351, 8.351, -2.748], [4.176, 12.527, -2.748], [4.176, 4.176, -2.748], [4.176, 8.351, -2.748], [6.264, 0.0, -1.374], [6.264, 4.176, -1.374], [6.264, 8.351, -1.374], [2.088, 12.527, -1.374], [2.088, 4.176, -1.374], [2.088, 8.351, -1.374], [6.264, 10.439, 0.0], [6.264, 2.088, 0.0], [6.264, 6.264, 0.0], [2.088, 10.439, 0.0], [2.088, 2.088, 0.0], [2.088, 6.264, 0.0], [0.0, 10.439, 1.579], [8.351, 2.088, 1.579], [0.0, 6.264, 1.579], [4.176, 10.439, 1.579], [4.176, 2.088, 1.579], [4.176, 6.264, 1.579], [0.0, 0.0, 3.158], [8.351, 4.176, 3.158], [8.351, 8.351, 3.158], [4.176, 12.527, 3.158], [4.176, 4.176, 3.158], [4.176, 8.351, 3.158], [6.264, 0.0, 4.531], [6.264, 4.176, 4.531], [6.264, 8.351, 4.531], [2.088, 12.527, 4.531], [2.088, 4.176, 4.531], [2.088, 8.351, 4.531], [6.229, 10.41, 5.923], [6.309, 2.128, 5.952], [6.259, 6.275, 5.938], [2.096, 10.454, 5.885], [2.079, 2.08, 5.868], [2.039, 6.238, 5.919], [0.022, 10.324, 7.427], [4.14, 2.14, 7.449], [4.132, 10.496, 7.572], [0.09, 2.027, 7.564], [4.123, 6.37, 7.534], [8.33, 6.166, 7.603], [-0.007, 12.36, 9.082], [0.766, 8.314, 9.057], [3.616, 4.181, 9.058], [4.365, 0.104, 9.184], [3.666, 8.507, 9.269], [0.753, 3.975, 9.349], [6.638, 5.061, 9.835], [6.291, 7.779, 10.067], [4.397, 6.244, 10.475], [1.596, 10.698, 10.98], [7.112, 2.034, 11.0], [5.903, 10.769, 11.004], [3.076, 2.134, 11.007], [0.474, 6.386, 11.07], [2.385, 4.672, 11.309], [2.24, 8.194, 11.33], [5.172, 3.736, 11.446], [7.874, 9.064, 11.473], [5.053, 0.604, 11.531], [7.968, 12.216, 11.538], [5.106, 8.533, 12.175], [7.895, 4.245, 12.166], [6.506, 6.421, 12.281], [2.34, 0.146, 12.415], [3.733, 10.629, 12.39], [0.933, 2.206, 12.402], [3.734, 5.928, 12.984], [0.888, 10.091, 13.288], [3.795, 2.76, 13.277], [6.566, 11.123, 13.339], [6.466, 1.726, 13.346], [0.994, 6.985, 13.308], [1.658, 4.35, 14.008], [3.066, 8.514, 14.006], [5.84, 4.368, 14.03], [7.173, 8.49, 14.052], [0.265, 0.175, 14.15], [4.42, 0.149, 14.147], [5.1, 10.088, 14.928], [7.906, 5.923, 14.912], [2.32, 1.772, 14.942], [5.121, 6.91, 14.866], [7.938, 2.774, 14.923], [2.367, 11.081, 14.937], [2.347, 6.428, 15.728], [5.144, 2.273, 15.778], [7.902, 10.578, 15.776], [3.733, 4.33, 15.82], [6.522, 0.167, 15.891], [0.957, 8.507, 15.816], [3.737, 8.995, 16.65], [6.53, 4.828, 16.652], [0.974, 0.666, 16.724], [6.498, 8.006, 16.653], [0.959, 3.853, 16.656], [3.718, 12.192, 16.721], [0.252, 6.419, 17.506], [3.048, 2.256, 17.539], [5.821, 10.594, 17.528], [4.43, 6.411, 17.491], [7.232, 2.269, 17.54], [1.647, 10.595, 17.53], [2.331, 8.001, 18.335], [5.116, 3.839, 18.375], [7.904, 12.201, 18.387], [2.348, 4.832, 18.368], [5.156, 0.668, 18.39], [7.925, 9.004, 18.344], [7.927, 4.341, 19.219], [2.342, 0.165, 19.222], [5.124, 8.498, 19.171], [0.96, 2.25, 19.312], [3.746, 10.617, 19.285], [6.508, 6.405, 19.266], [0.977, 6.908, 20.108], [3.746, 2.745, 20.136], [6.547, 11.107, 20.13], [3.718, 5.918, 20.111], [6.523, 1.758, 20.141], [0.924, 10.111, 20.124]]}, "structure_relaxed_in_r2scan": {"lattice_angstrom": [[8.351, 0.0, 0.0], [0.0, 12.527, 0.0], [-3.246, 2.247, 37.65]], "species": ["Sb", "Sb", "Sb", "Sb", "Sb", "Sb", "V", "V", "V", "V", "V", "V", "V", "V", "V", "V", "V", "V", "V", "V", "V", "V", "V", "V", "As", "As", "As", "As", "As", "As", "Ga", "Ga", "Ga", "Ga", "Ga", "Ga", "Sb", "Sb", "Sb", "Sb", "Sb", "Sb", "Ga", "Ga", "Ga", "Ga", "Ga", "Ga", "As", "As", "As", "As", "As", "As", "Ga", "Ga", "Ga", "Ga", "Ga", "Ga", "Sb", "Sb", "Sb", "Sb", "Sb", "Sb", "Ga", "Ga", "Ga", "Ga", "Ga", "Ga", "As", "As", "As", "As", "As", "As", "Ga", "Ga", "Ga", "Ga", "Ga", "Ga", "Sb", "Sb", "Sb", "Sb", "Sb", "Sb", "Ga", "Ga", "Ga", "Ga", "Ga", "Ga", "As", "As", "As", "As", "As", "As", "Ga", "Ga", "Ga", "Ga", "Ga", "Ga", "Sb", "Sb", "Sb", "Sb", "Sb", "Sb", "Ga", "Ga", "Ga", "Ga", "Ga", "Ga", "Ga", "As", "V", "As", "As", "As", "As", "As", "V", "V", "V", "V", "V", "V", "V", "V", "V", "V", "V", "V", "V", "V", "V", "V", "V", "V", "Sb", "Sb", "Sb", "Sb", "Sb", "Sb", "V", "V", "V", "V", "V", "V", "V", "V", "V", "V", "V", "V", "V", "V", "V", "V", "V", "V", "Sb", "Sb", "Sb", "Sb", "Sb", "Sb", "V", "V", "V", "V", "V", "V", "V", "V", "V", "V", "V", "V", "V", "V", "V", "V", "V", "V"], "cartesian_positions_angstrom": [[6.262, 6.234, -16.754], [2.102, 6.266, -16.749], [0.708, 2.058, -16.71], [7.67, 10.459, -16.698], [3.49, 10.427, -16.652], [4.897, 2.092, -16.668], [0.076, 4.669, -15.932], [8.289, 7.837, -15.924], [2.722, 3.656, -15.886], [5.66, 8.849, -15.868], [5.491, 12.007, -15.775], [2.891, 0.516, -15.783], [8.367, 12.524, -15.031], [2.787, 8.319, -14.99], [4.187, 6.254, -15.012], [5.587, 4.191, -14.995], [6.985, 2.115, -14.889], [1.393, 10.397, -14.881], [6.875, 6.663, -14.142], [1.49, 5.832, -14.142], [1.378, 2.608, -14.124], [7.0, 9.899, -14.115], [4.25, 1.621, -14.001], [4.134, 10.905, -13.988], [3.44, 4.206, -13.6], [4.932, 8.3, -13.588], [0.576, 8.214, -13.568], [7.798, 4.289, -13.573], [6.31, 12.407, -13.487], [2.076, 0.116, -13.492], [6.356, 2.241, -12.239], [2.002, 10.283, -12.239], [6.32, 6.352, -11.749], [2.105, 2.249, -11.746], [6.243, 10.282, -11.745], [2.003, 6.164, -11.743], [4.315, 2.1, -10.376], [4.036, 10.43, -10.374], [8.25, 2.083, -10.307], [0.102, 10.446, -10.312], [4.165, 6.265, -10.239], [8.339, 6.267, -10.047], [4.176, 12.53, -8.754], [-0.001, 12.527, -8.693], [4.164, 8.37, -8.682], [4.186, 4.159, -8.682], [8.312, 4.116, -8.608], [0.035, 8.416, -8.608], [6.249, -0.032, -7.324], [6.234, 4.15, -7.254], [6.257, 8.397, -7.295], [2.102, 12.56, -7.325], [2.092, 4.132, -7.296], [2.114, 8.379, -7.255], [6.255, 10.449, -5.901], [6.254, 2.052, -5.911], [6.258, 6.28, -5.92], [2.097, 10.476, -5.911], [2.096, 2.08, -5.902], [2.093, 6.249, -5.921], [0.0, 10.439, -4.326], [8.351, 2.088, -4.326], [0.0, 6.264, -4.326], [4.176, 10.439, -4.326], [4.176, 2.088, -4.326], [4.176, 6.264, -4.326], [0.0, 0.0, -2.748], [8.351, 4.176, -2.748], [8.351, 8.351, -2.748], [4.176, 12.527, -2.748], [4.176, 4.176, -2.748], [4.176, 8.351, -2.748], [6.264, 0.0, -1.374], [6.264, 4.176, -1.374], [6.264, 8.351, -1.374], [2.088, 12.527, -1.374], [2.088, 4.176, -1.374], [2.088, 8.351, -1.374], [6.264, 10.439, 0.0], [6.264, 2.088, 0.0], [6.264, 6.264, 0.0], [2.088, 10.439, 0.0], [2.088, 2.088, 0.0], [2.088, 6.264, 0.0], [0.0, 10.439, 1.579], [8.351, 2.088, 1.579], [0.0, 6.264, 1.579], [4.176, 10.439, 1.579], [4.176, 2.088, 1.579], [4.176, 6.264, 1.579], [0.0, 0.0, 3.158], [8.351, 4.176, 3.158], [8.351, 8.351, 3.158], [4.176, 12.527, 3.158], [4.176, 4.176, 3.158], [4.176, 8.351, 3.158], [6.264, 0.0, 4.531], [6.264, 4.176, 4.531], [6.264, 8.351, 4.531], [2.088, 12.527, 4.531], [2.088, 4.176, 4.531], [2.088, 8.351, 4.531], [6.227, 10.405, 5.934], [6.325, 2.126, 5.934], [6.268, 6.279, 5.953], [2.104, 10.454, 5.894], [2.091, 2.08, 5.875], [2.044, 6.24, 5.904], [0.023, 10.324, 7.442], [4.175, 2.21, 7.43], [4.136, 10.501, 7.581], [0.091, 2.07, 7.559], [4.116, 6.393, 7.505], [8.345, 6.148, 7.6], [-0.062, 12.396, 9.046], [0.768, 8.288, 9.046], [3.729, 4.251, 9.052], [4.438, 0.171, 9.102], [3.614, 8.47, 9.204], [0.792, 3.984, 9.336], [6.638, 5.045, 9.881], [6.334, 7.789, 10.071], [4.424, 6.283, 10.592], [1.607, 10.678, 11.024], [7.074, 2.005, 11.02], [5.895, 10.781, 11.004], [3.052, 2.12, 11.027], [0.518, 6.356, 11.078], [2.371, 4.601, 11.294], [2.249, 8.169, 11.329], [5.151, 3.73, 11.464], [7.852, 9.124, 11.495], [5.007, 0.587, 11.506], [8.003, 12.214, 11.512], [5.136, 8.552, 12.226], [7.852, 4.222, 12.168], [6.5, 6.43, 12.274], [2.322, 0.14, 12.433], [3.741, 10.622, 12.406], [0.911, 2.193, 12.407], [3.686, 5.959, 12.958], [0.856, 10.089, 13.313], [3.806, 2.726, 13.298], [6.578, 11.076, 13.338], [6.417, 1.744, 13.356], [0.993, 6.984, 13.29], [1.654, 4.342, 14.001], [3.048, 8.519, 14.026], [5.807, 4.374, 14.044], [7.183, 8.468, 14.081], [0.235, 0.17, 14.159], [4.418, 0.131, 14.152], [5.09, 10.074, 14.925], [7.888, 5.901, 14.903], [2.299, 1.759, 14.94], [5.122, 6.924, 14.852], [7.932, 2.776, 14.916], [2.365, 11.082, 14.944], [2.342, 6.404, 15.716], [5.131, 2.26, 15.76], [7.887, 10.576, 15.768], [3.713, 4.325, 15.827], [6.504, 0.153, 15.9], [0.942, 8.497, 15.823], [3.746, 8.986, 16.661], [6.532, 4.816, 16.649], [0.979, 0.654, 16.733], [6.469, 8.003, 16.656], [0.931, 3.842, 16.655], [3.688, 12.184, 16.724], [0.24, 6.41, 17.492], [3.039, 2.249, 17.539], [5.81, 10.585, 17.535], [4.422, 6.403, 17.486], [7.219, 2.26, 17.534], [1.631, 10.582, 17.528], [2.309, 7.993, 18.313], [5.092, 3.834, 18.361], [7.874, 12.2, 18.382], [2.354, 4.823, 18.349], [5.16, 0.656, 18.374], [7.929, 8.985, 18.333], [7.922, 4.334, 19.197], [2.323, 0.155, 19.201], [5.112, 8.489, 19.163], [0.946, 2.242, 19.314], [3.725, 10.6, 19.288], [6.504, 6.407, 19.266], [0.968, 6.893, 20.097], [3.745, 2.748, 20.146], [6.543, 11.103, 20.137], [3.701, 5.906, 20.106], [6.498, 1.738, 20.145], [0.902, 10.106, 20.117]]}}], "notes_on_the_results": {"notes": ["at electron barriers under 0.19 eV the Fermi level is inside r²SCAN's own conduction band, whose electrons may hold the barrier up", "along (001) this ordered alloy is a stack of pure planes, and the search tried only three of each face's four endings, so which parent compound's layer meets the contact, and a surplus of up to a plane, may come from that limit or from only a slight preference"]}, "run_times": ["structure search with the learned potential PET-MAD, 2 runs (162 to 194 atoms): 1,121 to 1,249 s each on 16 vCPUs (AMD EPYC).", "r²SCAN relaxation in our DFT code (194 atoms): 298 s on 60 vCPUs (AMD EPYC).", "r²SCAN single point in our DFT code (194 atoms): 456 s on 60 vCPUs (AMD EPYC)."]}